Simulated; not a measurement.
{"formula": "LaPt2In3", "space_group": "P6/mmm", "property": "electric field gradients and quadrupole couplings", "method": {"name": "r²SCAN", "program": "dft", "known_error": "These runs use's own PAW data, which differ from the ground state's."}, "notes": ["The gradients are for atoms at rest. Vzz is the tensor's principal value of largest size. A coupling is the size of eQVzz/h, for the isotope's tabulated quadrupole moment Q (Stone, IAEA, INDC(NDS)-0833, 2021).", "Spin–orbit coupling is left out, which can move the gradients at and beside Pt and In. In our tests it moved some heavy elements' by next to nothing, and Bi's in Bi₂Se₃ by over half.", "We haven't compared a gradient at Pt with measurement, so the known error doesn't cover it."], "caution": "Some of these results are doubtful; see the notes after them.", "structure": {"cell": {"a": 5.887, "c": 4.442}, "sites": [["La", "1a", 0, 0, 0], ["Pt", "2c", "1/3", "2/3", 0], ["In", "3g", 0.5, 0, 0.5]], "relaxed_in": "r²SCAN", "starting_structure": "a guess, made by putting other elements into a known structure and scaling its cell"}, "values": {"sites": {"La": {"Vzz_1e21_V_per_m2": 10.3, "asymmetry": 0.0, "isotope": "139La", "quadrupole_coupling_size_MHz": 51.3, "highest_NQR_line_MHz": 11.0}, "Pt": {"Vzz_1e21_V_per_m2": -4.86, "asymmetry": 0.0, "Vzz_axis": "along c"}, "In": {"Vzz_1e21_V_per_m2": -11.1, "asymmetry": 0.23, "isotope": "115In", "quadrupole_coupling_size_MHz": 206, "highest_NQR_line_MHz": 34.3}}}, "ground_state": {"method": "r²SCAN", "program": "dft", "energy_above_hull_meV_per_atom": 133, "magnetic_order": "none"}, "notes_on_the_results": {"notes": ["By Löwdin's projections in the DFT code, Pt's d orbitals hold 9.12 electrons, and dxy + dx²−y² − (dxz + dyz)/2 − dz² is +0.08, with z along the axis of Vzz. These counts move charge from anions to cations, so they compare only between sites with like neighbours, and to about 0.03 electron. A positive imbalance makes Vzz more positive, but uneven p orbitals, which aren't counted, often outweigh it.", "The gradient at Pt is what is left of large parts that cancel.", "At La and In, a coarser mesh of k-points may change the gradient by up to a quarter, or by 0.04 × 10²¹ V/m² where it is small."]}, "run_times": {"this_property": ["r²SCAN single point with electric field gradients (6 atoms, 3,724 k-points): 35 s on 4 vCPUs (Intel Xeon).", "r²SCAN single point with electric field gradients on a coarser k-mesh as a check (6 atoms, 1,694 k-points): 31 s on 4 vCPUs (Intel Xeon).", "r²SCAN single point (6 atoms, 891 k-points): 15 s on 4 vCPUs (AMD EPYC).", "Together these used 5.4 vCPU-minutes."]}}